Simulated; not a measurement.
{"material": "amorphous Dy₀.₇Hf₀.₃O₁.₂N₀.₃ on GaN", "family": "amorphous insulators on GaN and silicon carbide", "design": {"channel": "GaN", "host": "Dy", "guest": "Hf", "share": 0.3, "nitrogen": 0.2}, "what": "one periodic stack of amorphous Dy₀.₇Hf₀.₃O₁.₂N₀.₃ and GaN(0001), with two interfaces", "formula": "Dy30Ga120Hf13H18N134O59", "method": "Quenched from the melt with the learned potential PET-MAD, and partly relaxed in r²SCAN (our DFT code) with the channel's inner planes held. The barriers use this stack's line-up, HSE06 edges for the channel, and dielectric-dependent PBE0 edges for the vibrating glass. The channel is two mirrored halves, whose backs are capped with hydrogen and face each other across a gap.", "check_against_measurements": {"summary": "Barriers for holes were compared with 18 photoemission values from three groups, mostly of simple oxides on GaN. A change of insulator within one group's values was 0.63 eV off, against 1.03 eV for predicting no change, but among the metal oxides alone it was hardly better than predicting no change. Barriers for electrons failed the same check (1.6 eV off, no better than no change), and oxynitrides, the interface's own dipole and the other properties are unchecked.", "properties": {"barrier for holes": {"bar": "missed, with an error in a change of 0.63 eV, where 0.5 was allowed and predicting no change gives 1.03", "least_change_taken_as_resolved": "0.65 eV"}}, "failed": {"barrier for electrons": "an error in a change of 1.63 eV, against a bar of 0.50 and 1.60 for predicting no change"}}, "known_limit": "Against 12 measured cases on GaN and SiC, ten of this method's conduction edges were within about 0.8 eV, as often high as low. MgO's was about 3 eV too low, and that of an oxide of Al and Ti 1.5 eV too high. So a change in the barrier for electrons between insulators was no better than predicting none. Where our DFT code holds a lanthanide's 4f shell in the core, it uses pslibrary's PAW files with an added f projector. That projector was set by agreement with VASP, so a repeat in VASP isn't wholly independent.", "caveats": ["The learned potential treated Dy as Y. DFT has Dy with its 4f shell in the core, so the edges leave out any 4f levels.", "By our own rule, a cell is partly crystallised if its cations' strongest Bragg peak is over half a perfect crystal's. Glassy ones have 0.15 to 0.4 of it, and some lie between.", "The hybrid's gaps of these glasses can miss those of real films by about 2 eV either way. Silica's is 9.9 eV against a measured 8.9 (Afanas'ev and Stesmans, 2000), and MgO's barriers on GaN are 2.3 eV for holes and 0.1 for electrons, against a measured 1.2 and 2.8 (Supardan and colleagues, 2019)."], "quench_ps": 13.8, "partly_crystallised": false, "strongest_bragg_peak_of_the_cations": 0.307, "barriers_ev": {"electrons": 1.805, "holes": -0.727}, "r2scan_gap_at_one_k_point_ev": 0.838, "largest_force_left_ev_angstrom": 0.083, "structure_from_learned_potential": {"lattice_angstrom": [[9.567, 5.524, 0.0], [-9.567, 5.524, 0.0], [0.0, 0.0, 48.116]], "sites_fractional": [["Ga", 0.0109, 0.5101, 0.5882], ["Ga", 0.1733, 0.8396, 0.584], ["Ga", 0.0069, 0.0054, 0.5816], ["Ga", 0.1689, 0.3344, 0.5789], ["Ga", 0.3417, 0.6723, 0.5798], ["Ga", 0.3334, 0.1708, 0.5832], ["Ga", 0.5033, 0.503, 0.5757], ["Ga", 0.6726, 0.8384, 0.5812], ["Ga", 0.5035, 0.0024, 0.5853], ["Ga", 0.6767, 0.341, 0.5888], ["Ga", 0.8435, 0.6754, 0.5867], ["Ga", 0.8368, 0.171, 0.5758], ["N", 0.1732, 0.6725, 0.5699], ["N", 0.341, 0.0073, 0.5704], ["N", 0.1703, 0.1693, 0.5677], ["N", 0.3366, 0.5018, 0.5671], ["N", 0.5078, 0.8414, 0.569], ["N", 0.5067, 0.3359, 0.5714], ["N", 0.6733, 0.6698, 0.5702], ["N", 0.8388, 0.0048, 0.5683], ["N", 0.6684, 0.1712, 0.5713], ["N", 0.8412, 0.5067, 0.5728], ["N", 0.0052, 0.8378, 0.5698], ["N", 0.0024, 0.3406, 0.5696], ["Ga", 0.166, 0.6672, 0.5295], ["Ga", 0.3337, 0.9999, 0.5297], ["Ga", 0.1672, 0.166, 0.528], ["Ga", 0.3331, 0.5005, 0.527], ["Ga", 0.501, 0.8353, 0.5287], ["Ga", 0.5011, 0.3312, 0.5292], ["Ga", 0.6701, 0.6684, 0.5285], ["Ga", 0.8345, 0.9998, 0.5277], ["Ga", 0.6642, 0.1672, 0.5294], ["Ga", 0.8347, 0.501, 0.5314], ["Ga", 0.0007, 0.833, 0.5295], ["Ga", 0.0012, 0.3367, 0.5284], ["N", 0.0, 0.5, 0.5158], ["N", 0.1667, 0.8333, 0.5158], ["N", 0.0, 0.0, 0.5158], ["N", 0.1667, 0.3333, 0.5158], ["N", 0.3333, 0.6667, 0.5158], ["N", 0.3333, 0.1667, 0.5158], ["N", 0.5, 0.5, 0.5158], ["N", 0.6667, 0.8333, 0.5158], ["N", 0.5, 0.0, 0.5158], ["N", 0.6667, 0.3333, 0.5158], ["N", 0.8333, 0.6667, 0.5158], ["N", 0.8333, 0.1667, 0.5158], ["Ga", 0.0, 0.5, 0.4752], ["Ga", 0.1667, 0.8333, 0.4752], ["Ga", 0.0, 0.0, 0.4752], ["Ga", 0.1667, 0.3333, 0.4752], ["Ga", 0.3333, 0.6667, 0.4752], ["Ga", 0.3333, 0.1667, 0.4752], ["Ga", 0.5, 0.5, 0.4752], ["Ga", 0.6667, 0.8333, 0.4752], ["Ga", 0.5, 0.0, 0.4752], ["Ga", 0.6667, 0.3333, 0.4752], ["Ga", 0.8333, 0.6667, 0.4752], ["Ga", 0.8333, 0.1667, 0.4752], ["N", 0.1667, 0.6667, 0.4619], ["N", 0.3333, 1.0, 0.4619], ["N", 0.1667, 0.1667, 0.4619], ["N", 0.3333, 0.5, 0.4619], ["N", 0.5, 0.8333, 0.4619], ["N", 0.5, 0.3333, 0.4619], ["N", 0.6667, 0.6667, 0.4619], ["N", 0.8333, 1.0, 0.4619], ["N", 0.6667, 0.1667, 0.4619], ["N", 0.8333, 0.5, 0.4619], ["N", 0.0, 0.8333, 0.4619], ["N", 1.0, 0.3333, 0.4619], ["Ga", 0.1667, 0.6667, 0.4212], ["Ga", 0.3333, 1.0, 0.4212], ["Ga", 0.1667, 0.1667, 0.4212], ["Ga", 0.3333, 0.5, 0.4212], ["Ga", 0.5, 0.8333, 0.4212], ["Ga", 0.5, 0.3333, 0.4212], ["Ga", 0.6667, 0.6667, 0.4212], ["Ga", 0.8333, 1.0, 0.4212], ["Ga", 0.6667, 0.1667, 0.4212], ["Ga", 0.8333, 0.5, 0.4212], ["Ga", 0.0, 0.8333, 0.4212], ["Ga", 1.0, 0.3333, 0.4212], ["N", 0.0, 0.5, 0.4079], ["N", 0.1667, 0.8333, 0.4079], ["N", 0.0, 0.0, 0.4079], ["N", 0.1667, 0.3333, 0.4079], ["N", 0.3333, 0.6667, 0.4079], ["N", 0.3333, 0.1667, 0.4079], ["N", 0.5, 0.5, 0.4079], ["N", 0.6667, 0.8333, 0.4079], ["N", 0.5, 0.0, 0.4079], ["N", 0.6667, 0.3333, 0.4079], ["N", 0.8333, 0.6667, 0.4079], ["N", 0.8333, 0.1667, 0.4079], ["Ga", 0.0, 0.5, 0.3672], ["Ga", 0.1667, 0.8333, 0.3672], ["Ga", 0.0, 0.0, 0.3672], ["Ga", 0.1667, 0.3333, 0.3672], ["Ga", 0.3333, 0.6667, 0.3672], ["Ga", 0.3333, 0.1667, 0.3672], ["Ga", 0.5, 0.5, 0.3672], ["Ga", 0.6667, 0.8333, 0.3672], ["Ga", 0.5, 0.0, 0.3672], ["Ga", 0.6667, 0.3333, 0.3672], ["Ga", 0.8333, 0.6667, 0.3672], ["Ga", 0.8333, 0.1667, 0.3672], ["N", 0.1667, 0.6667, 0.3539], ["N", 0.3333, 1.0, 0.3539], ["N", 0.1667, 0.1667, 0.3539], ["N", 0.3333, 0.5, 0.3539], ["N", 0.5, 0.8333, 0.3539], ["N", 0.5, 0.3333, 0.3539], ["N", 0.6667, 0.6667, 0.3539], ["N", 0.8333, 1.0, 0.3539], ["N", 0.6667, 0.1667, 0.3539], ["N", 0.8333, 0.5, 0.3539], ["N", 0.0, 0.8333, 0.3539], ["N", 1.0, 0.3333, 0.3539], ["H", 0.3333, 1.0, 0.3327], ["H", 0.1667, 0.1667, 0.3327], ["H", 0.3333, 0.5, 0.3327], ["H", 0.5, 0.8333, 0.3327], ["H", 0.6667, 0.6667, 0.3327], ["H", 0.6667, 0.1667, 0.3327], ["H", 0.8333, 0.5, 0.3327], ["H", 0.0, 0.8333, 0.3327], ["H", 1.0, 0.3333, 0.3327], ["Ga", 0.9991, 0.4985, 0.9978], ["Ga", 0.1663, 0.8308, 0.9985], ["Ga", 0.0035, 0.0007, 0.0071], ["Ga", 0.1718, 0.339, 0.9982], ["Ga", 0.3346, 0.6698, 0.9969], ["Ga", 0.3392, 0.1712, 0.9987], ["Ga", 0.4995, 0.5037, 0.0006], ["Ga", 0.664, 0.8305, 0.0002], ["Ga", 0.5003, 0.0, 0.9997], ["Ga", 0.6696, 0.3388, 0.0001], ["Ga", 0.8315, 0.6646, 0.0022], ["Ga", 0.8351, 0.1692, 0.008], ["N", 0.1658, 0.6653, 0.0123], ["N", 0.3325, 0.0006, 0.0123], ["N", 0.1698, 0.1697, 0.0123], ["N", 0.3337, 0.5031, 0.0136], ["N", 0.5018, 0.8359, 0.0136], ["N", 0.5015, 0.3365, 0.0136], ["N", 0.6665, 0.6679, 0.0143], ["N", 0.8344, 0.0001, 0.0135], ["N", 0.6672, 0.1686, 0.0134], ["N", 0.8356, 0.5002, 0.0142], ["N", 0.0015, 0.8334, 0.0139], ["N", 0.0036, 0.3344, 0.0132], ["Ga", 0.1674, 0.6664, 0.0529], ["Ga", 0.3328, 0.9998, 0.0533], ["Ga", 0.1699, 0.1699, 0.0542], ["Ga", 0.3341, 0.5017, 0.0536], ["Ga", 0.4989, 0.8326, 0.0536], ["Ga", 0.5003, 0.3343, 0.0539], ["Ga", 0.6659, 0.6661, 0.0544], ["Ga", 0.8317, 0.998, 0.0557], ["Ga", 0.6641, 0.1668, 0.0548], ["Ga", 0.834, 0.4994, 0.0541], ["Ga", 0.0009, 0.8314, 0.0549], ["Ga", 0.0035, 0.3368, 0.0545], ["N", 0.0, 0.5, 0.0673], ["N", 0.1667, 0.8333, 0.0673], ["N", 0.0, 0.0, 0.0673], ["N", 0.1667, 0.3333, 0.0673], ["N", 0.3333, 0.6667, 0.0673], ["N", 0.3333, 0.1667, 0.0673], ["N", 0.5, 0.5, 0.0673], ["N", 0.6667, 0.8333, 0.0673], ["N", 0.5, 0.0, 0.0673], ["N", 0.6667, 0.3333, 0.0673], ["N", 0.8333, 0.6667, 0.0673], ["N", 0.8333, 0.1667, 0.0673], ["Ga", 0.0, 0.5, 0.108], ["Ga", 0.1667, 0.8333, 0.108], ["Ga", 0.0, 0.0, 0.108], ["Ga", 0.1667, 0.3333, 0.108], ["Ga", 0.3333, 0.6667, 0.108], ["Ga", 0.3333, 0.1667, 0.108], ["Ga", 0.5, 0.5, 0.108], ["Ga", 0.6667, 0.8333, 0.108], ["Ga", 0.5, 0.0, 0.108], ["Ga", 0.6667, 0.3333, 0.108], ["Ga", 0.8333, 0.6667, 0.108], ["Ga", 0.8333, 0.1667, 0.108], ["N", 0.1667, 0.6667, 0.1213], ["N", 0.3333, 1.0, 0.1213], ["N", 0.1667, 0.1667, 0.1213], ["N", 0.3333, 0.5, 0.1213], ["N", 0.5, 0.8333, 0.1213], ["N", 0.5, 0.3333, 0.1213], ["N", 0.6667, 0.6667, 0.1213], ["N", 0.8333, 1.0, 0.1213], ["N", 0.6667, 0.1667, 0.1213], ["N", 0.8333, 0.5, 0.1213], ["N", 0.0, 0.8333, 0.1213], ["N", 1.0, 0.3333, 0.1213], ["Ga", 0.1667, 0.6667, 0.1619], ["Ga", 0.3333, 1.0, 0.1619], ["Ga", 0.1667, 0.1667, 0.1619], ["Ga", 0.3333, 0.5, 0.1619], ["Ga", 0.5, 0.8333, 0.1619], ["Ga", 0.5, 0.3333, 0.1619], ["Ga", 0.6667, 0.6667, 0.1619], ["Ga", 0.8333, 1.0, 0.1619], ["Ga", 0.6667, 0.1667, 0.1619], ["Ga", 0.8333, 0.5, 0.1619], ["Ga", 0.0, 0.8333, 0.1619], ["Ga", 1.0, 0.3333, 0.1619], ["N", 0.0, 0.5, 0.1752], ["N", 0.1667, 0.8333, 0.1752], ["N", 0.0, 0.0, 0.1752], ["N", 0.1667, 0.3333, 0.1752], ["N", 0.3333, 0.6667, 0.1752], ["N", 0.3333, 0.1667, 0.1752], ["N", 0.5, 0.5, 0.1752], ["N", 0.6667, 0.8333, 0.1752], ["N", 0.5, 0.0, 0.1752], ["N", 0.6667, 0.3333, 0.1752], ["N", 0.8333, 0.6667, 0.1752], ["N", 0.8333, 0.1667, 0.1752], ["Ga", 0.0, 0.5, 0.2159], ["Ga", 0.1667, 0.8333, 0.2159], ["Ga", 0.0, 0.0, 0.2159], ["Ga", 0.1667, 0.3333, 0.2159], ["Ga", 0.3333, 0.6667, 0.2159], ["Ga", 0.3333, 0.1667, 0.2159], ["Ga", 0.5, 0.5, 0.2159], ["Ga", 0.6667, 0.8333, 0.2159], ["Ga", 0.5, 0.0, 0.2159], ["Ga", 0.6667, 0.3333, 0.2159], ["Ga", 0.8333, 0.6667, 0.2159], ["Ga", 0.8333, 0.1667, 0.2159], ["N", 0.1667, 0.6667, 0.2292], ["N", 0.3333, 1.0, 0.2292], ["N", 0.1667, 0.1667, 0.2292], ["N", 0.3333, 0.5, 0.2292], ["N", 0.5, 0.8333, 0.2292], ["N", 0.5, 0.3333, 0.2292], ["N", 0.6667, 0.6667, 0.2292], ["N", 0.8333, 1.0, 0.2292], ["N", 0.6667, 0.1667, 0.2292], ["N", 0.8333, 0.5, 0.2292], ["N", 0.0, 0.8333, 0.2292], ["N", 1.0, 0.3333, 0.2292], ["H", 0.3333, 1.0, 0.2504], ["H", 0.1667, 0.1667, 0.2504], ["H", 0.3333, 0.5, 0.2504], ["H", 0.5, 0.8333, 0.2504], ["H", 0.6667, 0.6667, 0.2504], ["H", 0.6667, 0.1667, 0.2504], ["H", 0.8333, 0.5, 0.2504], ["H", 0.0, 0.8333, 0.2504], ["H", 1.0, 0.3333, 0.2504], ["O", 0.883, 0.8721, 0.7915], ["Dy", 0.8531, 0.5445, 0.8714], ["Hf", 0.5192, 0.357, 0.9385], ["O", 0.27, 0.1524, 0.6745], ["Dy", 0.0277, 0.898, 0.8803], ["O", 0.5015, 0.0816, 0.8577], ["O", 0.8318, 0.67, 0.9645], ["Dy", 0.3393, 0.1688, 0.7663], ["O", 0.6966, 0.8533, 0.6189], ["O", 0.2164, 0.3719, 0.6675], ["O", 0.5378, 0.6857, 0.9178], ["O", 0.8633, 0.9294, 0.8564], ["Dy", 0.9897, 0.1735, 0.7559], ["N", 0.3582, 0.6815, 0.9588], ["Hf", 0.2479, 0.2533, 0.8225], ["N", 0.2977, 0.819, 0.8129], ["O", 0.0151, 0.2646, 0.7164], ["Dy", 0.4571, 0.7448, 0.8154], ["Hf", 0.9915, 0.8335, 0.761], ["N", 0.4506, 0.7273, 0.7677], ["O", 0.3954, 0.3778, 0.9096], ["O", 0.1895, 0.3564, 0.961], ["Dy", 0.5886, 0.4463, 0.8192], ["Dy", 0.0176, 0.3547, 0.8768], ["O", 0.1067, 0.2653, 0.8457], ["N", 0.6451, 0.4983, 0.6855], ["Hf", 0.749, 0.6926, 0.7007], ["Dy", 0.8276, 0.0801, 0.6976], ["O", 0.9869, 0.0636, 0.6699], ["O", 0.696, 0.1788, 0.6889], ["O", 0.0495, 0.7111, 0.8935], ["Dy", 0.7272, 0.2328, 0.9293], ["Hf", 0.9547, 0.5583, 0.7337], ["O", 0.401, 0.3699, 0.7917], ["O", 0.8003, 0.3717, 0.7495], ["N", 0.8995, 0.7073, 0.7282], ["Dy", 0.905, 0.1034, 0.8272], ["O", 0.8225, 0.1797, 0.8566], ["O", 0.1718, 0.6195, 0.7336], ["N", 0.0355, 0.6815, 0.7734], ["O", 0.6836, 0.3364, 0.626], ["Dy", 0.9804, 0.6427, 0.9378], ["O", 0.3605, 0.186, 0.9608], ["O", 0.664, 0.3354, 0.9623], ["O", 0.1374, 0.1745, 0.7868], ["N", 0.9678, 0.5196, 0.6903], ["O", 0.6408, 0.7154, 0.7335], ["Dy", 0.4668, 0.749, 0.7138], ["Dy", 0.3234, 0.9955, 0.9361], ["O", 0.1816, 0.3417, 0.6166], ["Dy", 0.3423, 0.0227, 0.6464], ["N", 0.2587, 0.0876, 0.8355], ["Dy", 0.2617, 0.7021, 0.881], ["Dy", 0.2826, 0.8022, 0.7605], ["Hf", 0.2252, 0.5195, 0.6387], ["O", 0.5057, 0.5101, 0.9614], ["O", 0.5109, 0.0063, 0.9616], ["Hf", 0.1581, 0.1904, 0.6451], ["Dy", 0.0444, 0.6999, 0.6541], ["O", 0.6806, 0.9053, 0.8157], ["Dy", 0.0624, 0.6679, 0.8177], ["Dy", 0.1095, 0.9685, 0.7013], ["N", 0.6902, 0.8427, 0.6776], ["Dy", 0.5951, 0.1544, 0.7297], ["N", 0.4594, 0.7308, 0.8609], ["Dy", 0.4192, 0.3654, 0.6957], ["Dy", 0.5248, 0.8213, 0.645], ["O", 0.3342, 0.6635, 0.6714], ["Dy", 0.756, 0.2945, 0.792], ["Hf", 0.3262, 0.511, 0.9383], ["O", 0.2283, 0.5093, 0.901], ["O", 0.6832, 0.8384, 0.9623], ["Hf", 0.7859, 0.7765, 0.8286], ["O", 0.4968, 0.9818, 0.624], ["O", 0.3626, 0.5058, 0.7201], ["O", 0.7917, 0.4542, 0.8237], ["O", 0.2087, 0.8763, 0.6775], ["N", 0.689, 0.0282, 0.9151], ["O", 0.3042, 0.1685, 0.621], ["Dy", 0.4925, 0.5634, 0.879], ["O", 0.8819, 0.8157, 0.9138], ["O", 0.6829, 0.602, 0.8545], ["Hf", 0.7189, 0.706, 0.936], ["O", 0.3892, 0.867, 0.9102], ["O", 0.5248, 0.2062, 0.9141], ["O", 0.1848, 0.856, 0.6217], ["O", 0.4179, 0.3742, 0.8494], ["O", 0.1494, 0.8283, 0.9602], ["O", 0.8695, 0.3986, 0.9003], ["Hf", 0.3959, 0.0282, 0.8225], ["Dy", 0.7542, 0.3833, 0.6687], ["N", 0.517, 0.1571, 0.7901], ["O", 0.867, 0.7196, 0.6241], ["O", 0.0025, 0.0319, 0.6194], ["O", 0.6878, 0.5259, 0.9157], ["O", 0.4457, 0.9253, 0.727], ["N", 0.0613, 0.5339, 0.6259], ["O", 0.9531, 0.7518, 0.8413], ["O", 0.2228, 0.0358, 0.9005], ["O", 0.7459, 0.0515, 0.7404], ["O", 0.8764, 0.1952, 0.7905], ["Dy", 0.697, 0.8767, 0.768], ["O", 0.9644, 0.9863, 0.7349], ["Hf", 0.8534, 0.8778, 0.6454], ["Dy", 0.6305, 0.9852, 0.872], ["Dy", 0.1488, 0.4705, 0.702], ["O", 0.062, 0.5383, 0.8535], ["O", 0.6231, 0.6392, 0.8002], ["O", 0.3893, 0.6522, 0.6161], ["Hf", 0.5345, 0.8637, 0.9372], ["Dy", 0.4753, 0.5435, 0.76], ["N", 0.4533, 0.2546, 0.7294], ["Dy", 0.3915, 0.1943, 0.8783], ["O", 0.9716, 0.4752, 0.9607], ["O", 0.9268, 0.7997, 0.6753], ["O", 0.1934, 0.9548, 0.7485]]}, "structure_after_r2scan": {"lattice_angstrom": [[9.567, 5.524, 0.0], [-9.567, 5.524, 0.0], [0.0, 0.0, 48.116]], "sites_fractional": [["Ga", 0.0075, 0.506, 0.5888], ["Ga", 0.1684, 0.8346, 0.5849], ["Ga", 0.0025, 0.0009, 0.5821], ["Ga", 0.1662, 0.3303, 0.5796], ["Ga", 0.3375, 0.6671, 0.5807], ["Ga", 0.3288, 0.1662, 0.5845], ["Ga", 0.4997, 0.5006, 0.5769], ["Ga", 0.6685, 0.8356, 0.5817], ["Ga", 0.4983, 0.9986, 0.5861], ["Ga", 0.6731, 0.3385, 0.5887], ["Ga", 0.8391, 0.6716, 0.5869], ["Ga", 0.8338, 0.1679, 0.5766], ["N", 0.1705, 0.6692, 0.5702], ["N", 0.3363, 0.0032, 0.5708], ["N", 0.1668, 0.1651, 0.5681], ["N", 0.3331, 0.4981, 0.5672], ["N", 0.5029, 0.8374, 0.5694], ["N", 0.5019, 0.3327, 0.5717], ["N", 0.6697, 0.6672, 0.5703], ["N", 0.8351, 0.0015, 0.5684], ["N", 0.6648, 0.1674, 0.5715], ["N", 0.8385, 0.5039, 0.5727], ["N", 0.0015, 0.8342, 0.57], ["N", 0.9999, 0.3369, 0.5698], ["Ga", 0.1659, 0.667, 0.53], ["Ga", 0.3331, 0.9996, 0.5303], ["Ga", 0.167, 0.1656, 0.5285], ["Ga", 0.3328, 0.5002, 0.5274], ["Ga", 0.5002, 0.8349, 0.5292], ["Ga", 0.5003, 0.331, 0.5298], ["Ga", 0.6695, 0.6678, 0.529], ["Ga", 0.8342, 0.9995, 0.5281], ["Ga", 0.6637, 0.1666, 0.5298], ["Ga", 0.8347, 0.5009, 0.5316], ["Ga", 0.0004, 0.8326, 0.5299], ["Ga", 0.0009, 0.3364, 0.5289], ["N", 0.0, 0.5, 0.5158], ["N", 0.1667, 0.8333, 0.5158], ["N", 0.0, 0.0, 0.5158], ["N", 0.1667, 0.3333, 0.5158], ["N", 0.3333, 0.6667, 0.5158], ["N", 0.3333, 0.1667, 0.5158], ["N", 0.5, 0.5, 0.5158], ["N", 0.6667, 0.8333, 0.5158], ["N", 0.5, 0.0, 0.5158], ["N", 0.6667, 0.3333, 0.5158], ["N", 0.8333, 0.6667, 0.5158], ["N", 0.8333, 0.1667, 0.5158], ["Ga", 0.0, 0.5, 0.4752], ["Ga", 0.1667, 0.8333, 0.4752], ["Ga", 0.0, 0.0, 0.4752], ["Ga", 0.1667, 0.3333, 0.4752], ["Ga", 0.3333, 0.6667, 0.4752], ["Ga", 0.3333, 0.1667, 0.4752], ["Ga", 0.5, 0.5, 0.4752], ["Ga", 0.6667, 0.8333, 0.4752], ["Ga", 0.5, 0.0, 0.4752], ["Ga", 0.6667, 0.3333, 0.4752], ["Ga", 0.8333, 0.6667, 0.4752], ["Ga", 0.8333, 0.1667, 0.4752], ["N", 0.1667, 0.6667, 0.4619], ["N", 0.3333, 1.0, 0.4619], ["N", 0.1667, 0.1667, 0.4619], ["N", 0.3333, 0.5, 0.4619], ["N", 0.5, 0.8333, 0.4619], ["N", 0.5, 0.3333, 0.4619], ["N", 0.6667, 0.6667, 0.4619], ["N", 0.8333, 1.0, 0.4619], ["N", 0.6667, 0.1667, 0.4619], ["N", 0.8333, 0.5, 0.4619], ["N", 0.0, 0.8333, 0.4619], ["N", 1.0, 0.3333, 0.4619], ["Ga", 0.1667, 0.6667, 0.4212], ["Ga", 0.3333, 1.0, 0.4212], ["Ga", 0.1667, 0.1667, 0.4212], ["Ga", 0.3333, 0.5, 0.4212], ["Ga", 0.5, 0.8333, 0.4212], ["Ga", 0.5, 0.3333, 0.4212], ["Ga", 0.6667, 0.6667, 0.4212], ["Ga", 0.8333, 1.0, 0.4212], ["Ga", 0.6667, 0.1667, 0.4212], ["Ga", 0.8333, 0.5, 0.4212], ["Ga", 0.0, 0.8333, 0.4212], ["Ga", 1.0, 0.3333, 0.4212], ["N", 0.0, 0.5, 0.4079], ["N", 0.1667, 0.8333, 0.4079], ["N", 0.0, 0.0, 0.4079], ["N", 0.1667, 0.3333, 0.4079], ["N", 0.3333, 0.6667, 0.4079], ["N", 0.3333, 0.1667, 0.4079], ["N", 0.5, 0.5, 0.4079], ["N", 0.6667, 0.8333, 0.4079], ["N", 0.5, 0.0, 0.4079], ["N", 0.6667, 0.3333, 0.4079], ["N", 0.8333, 0.6667, 0.4079], ["N", 0.8333, 0.1667, 0.4079], ["Ga", 0.0, 0.5, 0.3672], ["Ga", 0.1667, 0.8333, 0.3672], ["Ga", 0.0, 0.0, 0.3672], ["Ga", 0.1667, 0.3333, 0.3672], ["Ga", 0.3333, 0.6667, 0.3672], ["Ga", 0.3333, 0.1667, 0.3672], ["Ga", 0.5, 0.5, 0.3672], ["Ga", 0.6667, 0.8333, 0.3672], ["Ga", 0.5, 0.0, 0.3672], ["Ga", 0.6667, 0.3333, 0.3672], ["Ga", 0.8333, 0.6667, 0.3672], ["Ga", 0.8333, 0.1667, 0.3672], ["N", 0.1667, 0.6667, 0.3539], ["N", 0.3333, 1.0, 0.3539], ["N", 0.1667, 0.1667, 0.3539], ["N", 0.3333, 0.5, 0.3539], ["N", 0.5, 0.8333, 0.3539], ["N", 0.5, 0.3333, 0.3539], ["N", 0.6667, 0.6667, 0.3539], ["N", 0.8333, 1.0, 0.3539], ["N", 0.6667, 0.1667, 0.3539], ["N", 0.8333, 0.5, 0.3539], ["N", 0.0, 0.8333, 0.3539], ["N", 1.0, 0.3333, 0.3539], ["H", 0.3333, 1.0, 0.3327], ["H", 0.1667, 0.1667, 0.3327], ["H", 0.3333, 0.5, 0.3327], ["H", 0.5, 0.8333, 0.3327], ["H", 0.6667, 0.6667, 0.3327], ["H", 0.6667, 0.1667, 0.3327], ["H", 0.8333, 0.5, 0.3327], ["H", 0.0, 0.8333, 0.3327], ["H", 1.0, 0.3333, 0.3327], ["Ga", 0.9984, 0.5008, 0.997], ["Ga", 0.1632, 0.8292, 0.9992], ["Ga", 0.0014, 0.9985, 0.0064], ["Ga", 0.168, 0.3351, 0.9987], ["Ga", 0.3312, 0.665, 0.9968], ["Ga", 0.3368, 0.1684, 0.9991], ["Ga", 0.4967, 0.5, 0.0002], ["Ga", 0.6596, 0.8276, 0.9985], ["Ga", 0.498, 0.9962, 0.9982], ["Ga", 0.6676, 0.3351, 0.9986], ["Ga", 0.8272, 0.6623, 0.0016], ["Ga", 0.8336, 0.1683, 0.0069], ["N", 0.1646, 0.6647, 0.0126], ["N", 0.3321, 0.9983, 0.0123], ["N", 0.1675, 0.1667, 0.0129], ["N", 0.3314, 0.4988, 0.0137], ["N", 0.4995, 0.8336, 0.013], ["N", 0.5012, 0.3344, 0.0134], ["N", 0.6628, 0.6665, 0.0139], ["N", 0.8316, 0.9978, 0.0126], ["N", 0.6644, 0.165, 0.0128], ["N", 0.8321, 0.4979, 0.0135], ["N", 0.9971, 0.8307, 0.0141], ["N", 0.0009, 0.3347, 0.013], ["Ga", 0.1671, 0.6661, 0.0528], ["Ga", 0.3332, 0.9995, 0.053], ["Ga", 0.1694, 0.1692, 0.0541], ["Ga", 0.3339, 0.5012, 0.0534], ["Ga", 0.4988, 0.8326, 0.0531], ["Ga", 0.5006, 0.3343, 0.0535], ["Ga", 0.6654, 0.6661, 0.0539], ["Ga", 0.8312, 0.9977, 0.055], ["Ga", 0.6635, 0.1664, 0.0541], ["Ga", 0.8335, 0.4991, 0.0535], ["Ga", 0.0002, 0.831, 0.0547], ["Ga", 0.0028, 0.3367, 0.054], ["N", 0.0, 0.5, 0.0673], ["N", 0.1667, 0.8333, 0.0673], ["N", 0.0, 0.0, 0.0673], ["N", 0.1667, 0.3333, 0.0673], ["N", 0.3333, 0.6667, 0.0673], ["N", 0.3333, 0.1667, 0.0673], ["N", 0.5, 0.5, 0.0673], ["N", 0.6667, 0.8333, 0.0673], ["N", 0.5, 0.0, 0.0673], ["N", 0.6667, 0.3333, 0.0673], ["N", 0.8333, 0.6667, 0.0673], ["N", 0.8333, 0.1667, 0.0673], ["Ga", 0.0, 0.5, 0.108], ["Ga", 0.1667, 0.8333, 0.108], ["Ga", 0.0, 0.0, 0.108], ["Ga", 0.1667, 0.3333, 0.108], ["Ga", 0.3333, 0.6667, 0.108], ["Ga", 0.3333, 0.1667, 0.108], ["Ga", 0.5, 0.5, 0.108], ["Ga", 0.6667, 0.8333, 0.108], ["Ga", 0.5, 0.0, 0.108], ["Ga", 0.6667, 0.3333, 0.108], ["Ga", 0.8333, 0.6667, 0.108], ["Ga", 0.8333, 0.1667, 0.108], ["N", 0.1667, 0.6667, 0.1213], ["N", 0.3333, 1.0, 0.1213], ["N", 0.1667, 0.1667, 0.1213], ["N", 0.3333, 0.5, 0.1213], ["N", 0.5, 0.8333, 0.1213], ["N", 0.5, 0.3333, 0.1213], ["N", 0.6667, 0.6667, 0.1213], ["N", 0.8333, 1.0, 0.1213], ["N", 0.6667, 0.1667, 0.1213], ["N", 0.8333, 0.5, 0.1213], ["N", 0.0, 0.8333, 0.1213], ["N", 1.0, 0.3333, 0.1213], ["Ga", 0.1667, 0.6667, 0.1619], ["Ga", 0.3333, 1.0, 0.1619], ["Ga", 0.1667, 0.1667, 0.1619], ["Ga", 0.3333, 0.5, 0.1619], ["Ga", 0.5, 0.8333, 0.1619], ["Ga", 0.5, 0.3333, 0.1619], ["Ga", 0.6667, 0.6667, 0.1619], ["Ga", 0.8333, 1.0, 0.1619], ["Ga", 0.6667, 0.1667, 0.1619], ["Ga", 0.8333, 0.5, 0.1619], ["Ga", 0.0, 0.8333, 0.1619], ["Ga", 1.0, 0.3333, 0.1619], ["N", 0.0, 0.5, 0.1752], ["N", 0.1667, 0.8333, 0.1752], ["N", 0.0, 0.0, 0.1752], ["N", 0.1667, 0.3333, 0.1752], ["N", 0.3333, 0.6667, 0.1752], ["N", 0.3333, 0.1667, 0.1752], ["N", 0.5, 0.5, 0.1752], ["N", 0.6667, 0.8333, 0.1752], ["N", 0.5, 0.0, 0.1752], ["N", 0.6667, 0.3333, 0.1752], ["N", 0.8333, 0.6667, 0.1752], ["N", 0.8333, 0.1667, 0.1752], ["Ga", 0.0, 0.5, 0.2159], ["Ga", 0.1667, 0.8333, 0.2159], ["Ga", 0.0, 0.0, 0.2159], ["Ga", 0.1667, 0.3333, 0.2159], ["Ga", 0.3333, 0.6667, 0.2159], ["Ga", 0.3333, 0.1667, 0.2159], ["Ga", 0.5, 0.5, 0.2159], ["Ga", 0.6667, 0.8333, 0.2159], ["Ga", 0.5, 0.0, 0.2159], ["Ga", 0.6667, 0.3333, 0.2159], ["Ga", 0.8333, 0.6667, 0.2159], ["Ga", 0.8333, 0.1667, 0.2159], ["N", 0.1667, 0.6667, 0.2292], ["N", 0.3333, 1.0, 0.2292], ["N", 0.1667, 0.1667, 0.2292], ["N", 0.3333, 0.5, 0.2292], ["N", 0.5, 0.8333, 0.2292], ["N", 0.5, 0.3333, 0.2292], ["N", 0.6667, 0.6667, 0.2292], ["N", 0.8333, 1.0, 0.2292], ["N", 0.6667, 0.1667, 0.2292], ["N", 0.8333, 0.5, 0.2292], ["N", 0.0, 0.8333, 0.2292], ["N", 1.0, 0.3333, 0.2292], ["H", 0.3333, 1.0, 0.2504], ["H", 0.1667, 0.1667, 0.2504], ["H", 0.3333, 0.5, 0.2504], ["H", 0.5, 0.8333, 0.2504], ["H", 0.6667, 0.6667, 0.2504], ["H", 0.6667, 0.1667, 0.2504], ["H", 0.8333, 0.5, 0.2504], ["H", 0.0, 0.8333, 0.2504], ["H", 1.0, 0.3333, 0.2504], ["O", 0.8379, 0.8502, 0.7929], ["Dy", 0.7986, 0.5267, 0.8745], ["Hf", 0.509, 0.3447, 0.9382], ["O", 0.2454, 0.1335, 0.6752], ["Dy", 0.0002, 0.8843, 0.8773], ["O", 0.4598, 0.0458, 0.8582], ["O", 0.8181, 0.6671, 0.9641], ["Dy", 0.3036, 0.1464, 0.7671], ["O", 0.6848, 0.8506, 0.6191], ["O", 0.1909, 0.3547, 0.6687], ["O", 0.5159, 0.6629, 0.917], ["O", 0.8159, 0.908, 0.8557], ["Dy", 0.9475, 0.1486, 0.7535], ["N", 0.3462, 0.6625, 0.9591], ["Hf", 0.2071, 0.221, 0.8237], ["N", 0.2562, 0.7965, 0.8112], ["O", 0.9753, 0.2463, 0.7147], ["Dy", 0.4023, 0.7097, 0.8147], ["Hf", 0.9478, 0.8083, 0.7618], ["N", 0.4138, 0.7081, 0.7671], ["O", 0.3773, 0.3578, 0.9105], ["O", 0.1724, 0.3371, 0.9615], ["Dy", 0.5464, 0.4118, 0.8186], ["Dy", 0.9584, 0.3214, 0.8678], ["O", 0.0597, 0.2184, 0.8466], ["N", 0.608, 0.4835, 0.6861], ["Hf", 0.7187, 0.6767, 0.7015], ["Dy", 0.7912, 0.0684, 0.6944], ["O", 0.9647, 0.0499, 0.6698], ["O", 0.6486, 0.1596, 0.6884], ["O", 0.0153, 0.6867, 0.891], ["Dy", 0.6942, 0.1986, 0.9256], ["Hf", 0.9071, 0.5248, 0.7365], ["O", 0.3515, 0.3426, 0.7916], ["O", 0.7642, 0.3347, 0.7546], ["N", 0.8601, 0.6803, 0.7296], ["Dy", 0.8788, 0.0608, 0.8205], ["O", 0.7834, 0.1689, 0.8411], ["O", 0.1156, 0.5746, 0.7376], ["N", 0.9882, 0.657, 0.7749], ["O", 0.6765, 0.3344, 0.6256], ["Dy", 0.9753, 0.6574, 0.9374], ["O", 0.3535, 0.1787, 0.9615], ["O", 0.6563, 0.3187, 0.961], ["O", 0.0759, 0.1488, 0.7898], ["N", 0.9293, 0.4983, 0.6913], ["O", 0.611, 0.6993, 0.7344], ["Dy", 0.4473, 0.7435, 0.7151], ["Dy", 0.3075, 0.9871, 0.9359], ["O", 0.1792, 0.3334, 0.617], ["Dy", 0.3213, 0.005, 0.6482], ["N", 0.2074, 0.0503, 0.8381], ["Dy", 0.2253, 0.6751, 0.881], ["Dy", 0.2354, 0.7715, 0.7606], ["Hf", 0.2151, 0.5078, 0.6398], ["O", 0.4984, 0.498, 0.9613], ["O", 0.5045, 0.9951, 0.9598], ["Hf", 0.1405, 0.1766, 0.6459], ["Dy", 0.0185, 0.6813, 0.6553], ["O", 0.6261, 0.8671, 0.817], ["Dy", 0.0166, 0.6448, 0.819], ["Dy", 0.083, 0.9516, 0.7026], ["N", 0.6705, 0.8303, 0.6772], ["Dy", 0.5618, 0.1321, 0.7304], ["N", 0.4253, 0.7144, 0.8608], ["Dy", 0.3848, 0.3493, 0.6971], ["Dy", 0.5079, 0.8097, 0.6454], ["O", 0.3141, 0.6534, 0.6717], ["Dy", 0.7148, 0.2457, 0.7996], ["Hf", 0.307, 0.4909, 0.9383], ["O", 0.2194, 0.4959, 0.9007], ["O", 0.6673, 0.8287, 0.9606], ["Hf", 0.731, 0.7435, 0.8292], ["O", 0.4814, 0.9728, 0.6244], ["O", 0.3319, 0.495, 0.7201], ["O", 0.7527, 0.4262, 0.8273], ["O", 0.1795, 0.8573, 0.6784], ["N", 0.6544, 0.9978, 0.9091], ["O", 0.2919, 0.154, 0.6219], ["Dy", 0.4395, 0.5361, 0.8782], ["O", 0.8608, 0.796, 0.9123], ["O", 0.6316, 0.5709, 0.8549], ["Hf", 0.6982, 0.6919, 0.9351], ["O", 0.3395, 0.8311, 0.9136], ["O", 0.4967, 0.1846, 0.9136], ["O", 0.1687, 0.8416, 0.6224], ["O", 0.3753, 0.3433, 0.8496], ["O", 0.1369, 0.832, 0.9617], ["O", 0.8188, 0.3555, 0.8945], ["Hf", 0.3507, 0.0003, 0.8238], ["Dy", 0.7177, 0.369, 0.6699], ["N", 0.4791, 0.1501, 0.7951], ["O", 0.8532, 0.7087, 0.6243], ["O", 0.9898, 0.0202, 0.6195], ["O", 0.6772, 0.51, 0.9157], ["O", 0.4008, 0.9053, 0.7289], ["N", 0.0538, 0.5228, 0.6264], ["O", 0.9017, 0.725, 0.8422], ["O", 0.1916, 0.0119, 0.9015], ["O", 0.6905, 0.0085, 0.7337], ["O", 0.788, 0.1022, 0.7844], ["Dy", 0.6571, 0.8647, 0.7688], ["O", 0.9318, 0.9668, 0.7352], ["Hf", 0.8365, 0.8663, 0.6465], ["Dy", 0.6052, 0.9547, 0.8648], ["Dy", 0.1132, 0.4553, 0.7022], ["O", 0.0579, 0.5186, 0.8489], ["O", 0.5827, 0.6062, 0.7999], ["O", 0.3807, 0.6379, 0.6165], ["Hf", 0.5069, 0.8416, 0.9338], ["Dy", 0.4417, 0.5252, 0.76], ["N", 0.4159, 0.2344, 0.7309], ["Dy", 0.3579, 0.1708, 0.879], ["O", 0.9777, 0.4959, 0.9601], ["O", 0.9015, 0.7822, 0.6765], ["O", 0.152, 0.9307, 0.7497]]}, "definitions": "The barrier for holes is the channel's valence edge less the insulator's, and that for electrons is the insulator's conduction edge less the channel's. By our own rule, the glass's valence edge passes over one filled level for every 20 anions, which in oxides usually puts it 0.2 to 0.7 eV under the highest, and with nitrogen can put it further. Its conduction edge passes over up to as many empty levels that are spread over fewer than ten atoms.", "run_times": ["r²SCAN and HSE06 on the channel's crystal in our DFT code (4 atoms): 11 s on 16 vCPUs (Intel Xeon).", "melt, quench and vibrations of the glass with PET-MAD, 6 runs (100 atoms): 1,062 to 2,662 s each on 4 vCPUs (AMD EPYC, Intel Xeon).", "r²SCAN relaxation of the glass in our DFT code, 6 runs (100 atoms): 320 to 620 s each on 16 vCPUs (Intel Xeon).", "levels of the glass in our DFT code, once with HSE06 and twice with dielectric-dependent PBE0, 6 runs (100 atoms): 466 to 800 s each on 16 vCPUs (Intel Xeon).", "melt and quench of the insulator on the channel with PET-MAD, 10 runs (284 atoms): 561 to 2,391 s each on 16 vCPUs (AMD EPYC, Intel Xeon).", "r²SCAN relaxation of the stack in our DFT code, 10 runs (374 atoms): 471 to 1,195 s each on 16 vCPUs (Intel Xeon)."]}